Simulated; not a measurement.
{"material": "AuPb₂ on β-Ga₂O₃(100)", "family": "contacts to zinc oxide and gallium oxide", "design": {"semiconductor": "beta-Ga2O3", "face": "(100)", "contact": "AuPb2"}, "name": "AuPb₂ on β-Ga₂O₃(100)", "semiconductor": "beta-Ga2O3", "semiconductor_face": "(100)", "contact": "AuPb2", "contact_structure": "relaxed from COD 9009123", "contact_space_group": "I4/mcm", "spin": "none, so any magnetic order is left out", "terminating_element": null, "segregated_element": null, "method": "Periodic cells of alternating semiconductor and contact, each with two interfaces and its own orientation of the contact, which takes the strain. The learned potential PET-MAD chose each cell's endings and arrangement. The DFT code then relaxed all but the semiconductor's middle in r²SCAN (PAW, 480 eV). That build's own runs of the bulk crystals set its energies and levels against tables of the crystals' lattices, energies of formation and HSE06 band edges. Those tables and the comparison with measurements were made beforehand, with older builds of the DFT code. The potential searched cells 1 and 2 twice, on slabs with 6 and with 12 Å of the contact, and the first structure was kept unless the second was over 0.02 J/m² lower by that potential. A barrier joins r²SCAN's Fermi level to the bulk's HSE06 band edges through the electrostatic potential in that middle. It and the interface energy are means of the cell's two interfaces. The interface energy is against the bulk semiconductor and the strained contact, whose strain energy is the learned potential's, at the chemical potentials given, which are in the middle of any range that is left free, and against the pure element for any added atoms. That with no reservoir has each cell at the potentials that favour it least, of those that the two crystals allow. A relaxation has settled once its forces are under 0.12 eV/Å and the next step promises under 0.03 eV, or once they are under 0.35 eV/Å and two steps have gained under 0.03 eV.", "check_against_measurements": {"summary": "This method failed its comparison with measurements on such contacts. Against published electron barriers of 28 contacts on ZnO and β-Ga₂O₃, it was 0.57 eV off (root mean square), and 0.28 eV too low on average. The difference between two contacts was 0.75 eV off, which is worse than the 0.25 eV of predicting none, as it makes barriers vary with the metal far more than measured ones do. Compounds and interface energies are unchecked. That comparison came before the search was made to favour stoichiometric faces, and a rerun of most of its cases was still worse than predicting none. The calculated gaps of ZnO and β-Ga₂O₃ are only 2.50 and 4.19 eV, against a measured 3.35 (as quoted in Allen's thesis, University of Canterbury, 2008) and 4.88 (as quoted by Mock et al., Physical Review B 96, 245205, 2017), so hole barriers are probably too low. So these values are this method's, and aren't known to be a real contact's.", "properties": {}}, "notes": ["every interface is clean and at 0 K; the search lets the outer 3 to 4 Å of each crystal mix, which for a reactive metal can take up most or all of the contact, as that may be only 11 Å thick", "the search is short and can miss the lowest arrangement, and the barriers have no image lowering or band bending", "the k-mesh is shifted to leave out the zone's centre, so states at a band's very edge aren't sampled; a negative barrier means that the Fermi level lies in the band, and its size is rough", "in choosing the cells, any more or less O than a stoichiometric face has was priced at whichever end of the semiconductor's range of chemical potentials favours it least"], "caution": "Some of these results are doubtful; see the notes after them.", "electron_barrier_eV": 0.19, "hole_barrier_eV": 4.0, "hse06_band_gap_eV": 4.19, "interface_energy_J_per_m2": 1.04, "interface_energy_with_no_reservoir_J_per_m2": 1.06, "values_are": "means over the cells", "cells_without_a_result": 0, "barrier_standard_error_eV": 0.14, "barrier_standard_error_is": "from the 0.27 eV by which such a contact's cells usually scatter", "chemical_potentials_against_the_elements_eV": {"Ga": -2.61, "O": -1.74, "Au": -0.12, "Pb": -0.06}, "cells": [{"contact_face": "(101)", "contact_strains_percent": [2.2, -0.3], "area_angstrom2": 70.6, "formula": "Au12Ga64O96Pb24", "electron_barrier_eV": 0.12, "hole_barrier_eV": 4.06, "interface_energy_J_per_m2": 1.07, "k_mesh": [4, 2, 1], "largest_force_eV_per_angstrom": 0.075, "relaxation_settled": true, "thickest_mixed_layer_angstrom": 0.0, "contact_atoms": 36, "contact_atoms_over_3.6_angstrom_from_the_semiconductors": 28, "structure_from_the_learned_potential": {"lattice_angstrom": [[-6.077, 0.0, 0.0], [-3.038, -11.616, 0.0], [1.047, 5.69, 39.496]], "species": ["Pb", "Pb", "Au", "Au", "Pb", "Pb", "Au", "Au", "Pb", "Pb", "Pb", "Pb", "O", "O", "O", "O", "O", "O", "O", "O", "Ga", "Ga", "Ga", "Ga", "Ga", "Ga", "Ga", "Ga", "O", "O", "O", "O", "O", "O", "O", "O", "Ga", "Ga", "Ga", "Ga", "Ga", "Ga", "Ga", "Ga", "O", "O", "O", "O", "O", "O", "O", "O", "O", "O", "O", "O", "O", "O", "O", "O", "Ga", "Ga", "Ga", "Ga", "Ga", "Ga", "Ga", "Ga", "O", "O", "O", "O", "O", "O", "O", "O", "Ga", "Ga", "Ga", "Ga", "Ga", "Ga", "Ga", "Ga", "O", "O", "O", "O", "O", "O", "O", "O", "O", "O", "O", "O", "O", "O", "O", "O", "Ga", "Ga", "Ga", "Ga", "Ga", "Ga", "Ga", "Ga", "O", "O", "O", "O", "O", "O", "O", "O", "Ga", "Ga", "Ga", "Ga", "Ga", "Ga", "Ga", "Ga", "O", "O", "O", "O", "O", "O", "O", "O", "O", "O", "O", "O", "O", "O", "O", "O", "Ga", "Ga", "Ga", "Ga", "Ga", "Ga", "Ga", "Ga", "O", "O", "O", "O", "O", "O", "O", "O", "Ga", "Ga", "Ga", "Ga", "Ga", "Ga", "Ga", "Ga", "O", "O", "O", "O", "O", "O", "O", "O", "Pb", "Pb", "Pb", "Pb", "Au", "Au", "Pb", "Pb", "Au", "Au", "Pb", "Pb", "Pb", "Pb", "Au", "Au", "Pb", "Pb", "Pb", "Pb", "Au", "Au", "Pb", "Pb"], "cartesian_positions_angstrom": [[-5.732, -0.028, -16.805], [-4.22, -5.893, -16.818], [-5.734, -11.142, -16.419], [-7.24, -5.286, -16.379], [-2.474, -2.548, -15.785], [-6.923, -8.39, -15.824], [-3.895, -8.66, -15.302], [-5.558, -2.756, -15.24], [-2.765, -6.398, -13.918], [-4.393, -0.596, -13.763], [-5.734, -5.158, -13.81], [-4.341, -10.988, -13.766], [-1.515, -4.129, -11.047], [-4.558, -9.949, -11.049], [-4.56, -4.126, -11.041], [-7.592, -9.938, -11.042], [-4.554, -1.585, -11.031], [-7.598, -7.405, -11.019], [-1.524, -1.601, -11.013], [-4.557, -7.416, -11.009], [-6.084, -2.864, -10.726], [-3.032, -2.876, -10.725], [-3.034, -8.673, -10.723], [-6.083, -8.668, -10.725], [-1.516, -5.76, -10.094], [-4.555, -5.766, -10.088], [-4.557, -11.581, -10.078], [-7.593, -11.558, -10.08], [-3.035, -5.744, -9.057], [-3.037, -11.558, -9.049], [-6.076, -5.745, -9.057], [-6.076, -11.557, -9.047], [-6.075, -2.892, -8.852], [-3.038, -8.714, -8.85], [-3.038, -2.896, -8.851], [-6.076, -8.711, -8.85], [-1.518, -2.862, -7.804], [-4.557, -8.672, -7.803], [-4.557, -2.862, -7.804], [-7.595, -8.671, -7.803], [-3.038, -5.846, -7.061], [-6.076, -5.847, -7.061], [0.001, -0.04, -7.054], [-3.038, -0.04, -7.053], [-4.556, -7.044, -7.002], [-1.518, -1.238, -6.998], [-7.595, -7.044, -7.001], [-4.556, -1.239, -6.995], [-1.518, -4.464, -6.895], [-7.595, -10.273, -6.892], [-4.556, -10.274, -6.892], [-4.557, -4.464, -6.895], [-3.038, -11.461, -5.066], [-6.076, -11.46, -5.066], [-6.076, -5.653, -5.069], [-3.038, -5.653, -5.069], [-3.038, -8.846, -4.931], [-6.076, -8.846, -4.931], [-6.076, -3.038, -4.931], [-3.038, -3.038, -4.931], [-7.596, -10.055, -4.864], [-4.557, -10.055, -4.864], [-4.557, -4.247, -4.864], [-1.519, -4.247, -4.864], [-6.076, -1.428, -4.054], [-3.038, -1.428, -4.054], [-6.076, -7.236, -4.054], [-3.038, -7.236, -4.054], [-4.557, -1.385, -3.02], [-1.519, -1.385, -3.02], [-4.557, -7.193, -3.02], [-7.596, -7.193, -3.02], [-7.596, -10.19, -2.931], [-4.557, -10.19, -2.931], [-4.557, -4.382, -2.931], [-1.519, -4.382, -2.931], [-6.076, -10.147, -1.897], [-3.038, -10.147, -1.897], [-3.038, -4.339, -1.897], [-6.076, -4.339, -1.897], [-4.557, -1.52, -1.087], [-1.519, -1.52, -1.087], [-4.557, -7.328, -1.087], [-7.596, -7.328, -1.087], [-3.038, -2.729, -1.02], [-6.076, -2.729, -1.02], [-3.038, -8.537, -1.02], [-6.076, -8.537, -1.02], [-3.038, -0.118, -0.913], [-6.076, -0.118, -0.913], [-3.038, -5.926, -0.913], [-6.076, -5.926, -0.913], [-4.557, -1.303, 0.913], [-1.519, -1.303, 0.913], [-4.557, -7.111, 0.913], [-7.596, -7.111, 0.913], [-7.596, -10.308, 1.02], [-4.557, -10.308, 1.02], [-4.557, -4.5, 1.02], [-1.519, -4.5, 1.02], [-6.076, -11.517, 1.087], [-3.038, -11.517, 1.087], [-3.038, -5.709, 1.087], [-6.076, -5.709, 1.087], [-4.557, -2.89, 1.897], [-1.519, -2.89, 1.897], [-4.557, -8.698, 1.897], [-7.596, -8.698, 1.897], [-3.038, -2.847, 2.931], [-6.076, -2.847, 2.931], [-3.038, -8.655, 2.931], [-6.076, -8.655, 2.931], [-3.038, -0.036, 3.02], [-6.076, -0.036, 3.02], [-3.038, -5.844, 3.02], [-6.076, -5.844, 3.02], [-4.557, -11.61, 4.054], [-7.596, -11.61, 4.054], [-1.519, -5.802, 4.054], [-4.557, -5.802, 4.054], [-3.038, -2.982, 4.864], [-6.076, -2.982, 4.864], [-3.038, -8.79, 4.864], [-6.076, -8.79, 4.864], [-1.519, -4.192, 4.931], [-4.557, -4.192, 4.931], [-7.596, -10.0, 4.931], [-4.557, -10.0, 4.931], [-1.519, -1.577, 5.069], [-4.557, -1.577, 5.069], [-7.595, -7.385, 5.066], [-4.557, -7.385, 5.067], [-6.076, -8.574, 6.893], [-3.038, -8.574, 6.893], [-3.038, -2.766, 6.896], [-6.076, -2.766, 6.896], [-6.077, -5.991, 6.998], [-3.04, -0.185, 7.006], [-6.078, -0.185, 7.003], [-3.039, -5.992, 7.002], [-7.596, -7.189, 7.052], [-4.559, -7.189, 7.053], [-4.56, -1.382, 7.059], [-1.521, -1.383, 7.059], [-6.075, -4.366, 7.807], [-3.036, -4.366, 7.807], [-6.076, -10.174, 7.807], [-3.037, -10.174, 7.806], [-4.556, -4.34, 8.853], [-1.517, -4.337, 8.855], [-4.556, -10.135, 8.853], [-7.596, -10.14, 8.854], [-7.594, -7.294, 9.047], [-4.56, -1.486, 9.056], [-4.559, -7.294, 9.049], [-1.52, -1.488, 9.056], [-3.038, -7.262, 10.076], [-6.077, -7.285, 10.083], [-6.078, -1.47, 10.093], [-3.04, -1.462, 10.09], [-4.567, -10.167, 10.726], [-4.554, -4.362, 10.728], [-1.522, -4.358, 10.732], [-7.589, -10.177, 10.73], [-3.043, -11.436, 11.024], [-3.032, -5.628, 11.013], [-6.075, -11.437, 11.016], [-6.072, -5.644, 11.033], [-6.079, -3.107, 11.04], [-3.036, -8.896, 11.05], [-3.044, -3.094, 11.049], [-6.081, -8.906, 11.045], [-2.829, -7.807, 13.737], [-4.161, -2.062, 13.82], [-5.829, -6.651, 13.784], [-1.047, -0.784, 13.84], [-4.578, -4.478, 15.199], [-3.055, -10.154, 15.275], [-6.104, -10.437, 15.789], [-1.576, -4.67, 15.781], [-2.739, -1.87, 16.373], [-7.444, -7.729, 16.404], [-5.786, -1.318, 16.786], [-4.387, -7.169, 16.795], [-2.925, -9.902, 18.272], [-4.428, -4.088, 18.19], [-5.987, -9.126, 18.551], [-1.393, -3.298, 18.504], [-7.558, -6.264, 19.051], [-3.001, -0.466, 19.046], [-6.014, -1.056, 20.452], [-4.49, -6.87, 20.415], [-4.568, -9.832, 20.974], [-6.051, -4.029, 20.906], [-7.61, -9.033, 21.265], [-3.039, -3.246, 21.199]]}, "structure_relaxed_in_r2scan": {"lattice_angstrom": [[-6.077, 0.0, 0.0], [-3.038, -11.616, 0.0], [1.108, 5.538, 39.483]], "species": ["Pb", "Pb", "Au", "Au", "Pb", "Pb", "Au", "Au", "Pb", "Pb", "Pb", "Pb", "O", "O", "O", "O", "O", "O", "O", "O", "Ga", "Ga", "Ga", "Ga", "Ga", "Ga", "Ga", "Ga", "O", "O", "O", "O", "O", "O", "O", "O", "Ga", "Ga", "Ga", "Ga", "Ga", "Ga", "Ga", "Ga", "O", "O", "O", "O", "O", "O", "O", "O", "O", "O", "O", "O", "O", "O", "O", "O", "Ga", "Ga", "Ga", "Ga", "Ga", "Ga", "Ga", "Ga", "O", "O", "O", "O", "O", "O", "O", "O", "Ga", "Ga", "Ga", "Ga", "Ga", "Ga", "Ga", "Ga", "O", "O", "O", "O", "O", "O", "O", "O", "O", "O", "O", "O", "O", "O", "O", "O", "Ga", "Ga", "Ga", "Ga", "Ga", "Ga", "Ga", "Ga", "O", "O", "O", "O", "O", "O", "O", "O", "Ga", "Ga", "Ga", "Ga", "Ga", "Ga", "Ga", "Ga", "O", "O", "O", "O", "O", "O", "O", "O", "O", "O", "O", "O", "O", "O", "O", "O", "Ga", "Ga", "Ga", "Ga", "Ga", "Ga", "Ga", "Ga", "O", "O", "O", "O", "O", "O", "O", "O", "Ga", "Ga", "Ga", "Ga", "Ga", "Ga", "Ga", "Ga", "O", "O", "O", "O", "O", "O", "O", "O", "Pb", "Pb", "Pb", "Pb", "Au", "Au", "Pb", "Pb", "Au", "Au", "Pb", "Pb", "Pb", "Pb", "Au", "Au", "Pb", "Pb", "Pb", "Pb", "Au", "Au", "Pb", "Pb"], "cartesian_positions_angstrom": [[-5.776, 0.037, -16.872], [-4.263, -5.815, -16.874], [-5.729, -11.218, -16.394], [-7.211, -5.36, -16.37], [-2.379, -2.573, -15.815], [-6.841, -8.366, -15.875], [-3.868, -8.751, -15.291], [-5.534, -2.862, -15.194], [-2.831, -6.412, -14.066], [-4.392, -0.564, -14.0], [-5.772, -5.251, -13.773], [-4.31, -11.08, -13.789], [-1.521, -4.118, -10.987], [-4.558, -9.934, -10.98], [-4.552, -4.119, -10.98], [-7.593, -9.928, -10.989], [-4.557, -1.597, -10.964], [-7.592, -7.412, -10.954], [-1.523, -1.601, -10.954], [-4.555, -7.414, -10.952], [-6.08, -2.858, -10.731], [-3.035, -2.864, -10.719], [-3.033, -8.669, -10.722], [-6.077, -8.666, -10.718], [-1.516, -5.757, -10.088], [-4.554, -5.761, -10.079], [-4.56, -11.574, -10.069], [-7.596, -11.561, -10.082], [-3.033, -5.746, -9.022], [-3.036, -11.554, -9.018], [-6.076, -5.744, -9.022], [-6.08, -11.554, -9.016], [-6.076, -2.889, -8.829], [-3.037, -8.703, -8.822], [-3.039, -2.889, -8.822], [-6.075, -8.702, -8.82], [-1.518, -2.858, -7.805], [-4.555, -8.666, -7.801], [-4.56, -2.858, -7.803], [-7.595, -8.666, -7.8], [-3.037, -5.849, -7.064], [-6.076, -5.85, -7.064], [0.0, -0.042, -7.06], [-3.04, -0.043, -7.059], [-4.556, -7.048, -6.957], [-1.519, -1.242, -6.957], [-7.595, -7.049, -6.956], [-4.559, -1.243, -6.953], [-1.518, -4.461, -6.868], [-7.596, -10.27, -6.865], [-4.557, -10.27, -6.866], [-4.558, -4.462, -6.868], [-3.039, -11.452, -5.038], [-6.077, -11.453, -5.038], [-6.076, -5.645, -5.04], [-3.038, -5.645, -5.04], [-3.038, -8.846, -4.931], [-6.076, -8.846, -4.931], [-6.076, -3.038, -4.931], [-3.038, -3.038, -4.931], [-7.596, -10.055, -4.864], [-4.557, -10.055, -4.864], [-4.557, -4.247, -4.864], [-1.519, -4.247, -4.864], [-6.076, -1.428, -4.054], [-3.038, -1.428, -4.054], [-6.076, -7.236, -4.054], [-3.038, -7.236, -4.054], [-4.557, -1.385, -3.02], [-1.519, -1.385, -3.02], [-4.557, -7.193, -3.02], [-7.596, -7.193, -3.02], [-7.596, -10.19, -2.931], [-4.557, -10.19, -2.931], [-4.557, -4.382, -2.931], [-1.519, -4.382, -2.931], [-6.076, -10.147, -1.897], [-3.038, -10.147, -1.897], [-3.038, -4.339, -1.897], [-6.076, -4.339, -1.897], [-4.557, -1.52, -1.087], [-1.519, -1.52, -1.087], [-4.557, -7.328, -1.087], [-7.596, -7.328, -1.087], [-3.038, -2.729, -1.02], [-6.076, -2.729, -1.02], [-3.038, -8.537, -1.02], [-6.076, -8.537, -1.02], [-3.038, -0.118, -0.913], [-6.076, -0.118, -0.913], [-3.038, -5.926, -0.913], [-6.076, -5.926, -0.913], [-4.557, -1.303, 0.913], [-1.519, -1.303, 0.913], [-4.557, -7.111, 0.913], [-7.596, -7.111, 0.913], [-7.596, -10.308, 1.02], [-4.557, -10.308, 1.02], [-4.557, -4.5, 1.02], [-1.519, -4.5, 1.02], [-6.076, -11.517, 1.087], [-3.038, -11.517, 1.087], [-3.038, -5.709, 1.087], [-6.076, -5.709, 1.087], [-4.557, -2.89, 1.897], [-1.519, -2.89, 1.897], [-4.557, -8.698, 1.897], [-7.596, -8.698, 1.897], [-3.038, -2.847, 2.931], [-6.076, -2.847, 2.931], [-3.038, -8.655, 2.931], [-6.076, -8.655, 2.931], [-3.038, -0.036, 3.02], [-6.076, -0.036, 3.02], [-3.038, -5.844, 3.02], [-6.076, -5.844, 3.02], [-4.557, -11.61, 4.054], [-7.596, -11.61, 4.054], [-1.519, -5.802, 4.054], [-4.557, -5.802, 4.054], [-3.038, -2.982, 4.864], [-6.076, -2.982, 4.864], [-3.038, -8.79, 4.864], [-6.076, -8.79, 4.864], [-1.519, -4.192, 4.931], [-4.557, -4.192, 4.931], [-7.596, -10.0, 4.931], [-4.557, -10.0, 4.931], [-1.519, -1.584, 5.04], [-4.558, -1.584, 5.04], [-7.596, -7.393, 5.039], [-4.557, -7.393, 5.038], [-6.077, -8.575, 6.865], [-3.038, -8.575, 6.866], [-3.038, -2.767, 6.868], [-6.075, -2.767, 6.867], [-6.075, -5.986, 6.951], [-3.038, -0.18, 6.958], [-6.076, -0.18, 6.957], [-3.039, -5.987, 6.957], [-7.595, -7.185, 7.058], [-4.558, -7.187, 7.059], [-4.558, -1.379, 7.064], [-1.519, -1.379, 7.064], [-6.073, -4.371, 7.802], [-3.04, -4.371, 7.804], [-6.078, -10.178, 7.802], [-3.039, -10.179, 7.802], [-4.558, -4.339, 8.828], [-1.517, -4.34, 8.819], [-4.559, -10.142, 8.823], [-7.597, -10.142, 8.824], [-7.592, -7.292, 9.014], [-4.557, -1.484, 9.022], [-4.563, -7.291, 9.017], [-1.518, -1.482, 9.022], [-3.038, -7.271, 10.064], [-6.078, -7.283, 10.083], [-6.076, -1.472, 10.085], [-3.037, -1.467, 10.084], [-4.564, -10.174, 10.721], [-4.556, -4.367, 10.731], [-1.519, -4.366, 10.715], [-7.594, -10.178, 10.723], [-3.04, -11.431, 10.956], [-3.036, -5.627, 10.949], [-6.078, -11.431, 10.952], [-6.076, -5.631, 10.963], [-6.08, -3.112, 10.981], [-3.041, -8.91, 10.98], [-3.033, -3.109, 10.982], [-6.079, -8.915, 10.992], [-2.842, -7.648, 13.741], [-4.199, -2.019, 13.828], [-5.834, -6.724, 14.003], [-1.025, -0.721, 14.024], [-4.542, -4.453, 15.142], [-3.122, -9.988, 15.271], [-6.219, -10.394, 15.833], [-1.633, -4.6, 15.814], [-2.758, -1.731, 16.365], [-7.476, -7.621, 16.388], [-5.756, -1.34, 16.87], [-4.342, -7.174, 16.861], [-3.005, -9.979, 18.292], [-4.507, -4.144, 18.2], [-6.096, -9.103, 18.537], [-1.49, -3.286, 18.49], [-7.546, -6.207, 19.082], [-2.971, -0.423, 19.095], [-5.983, -1.175, 20.403], [-4.488, -6.99, 20.358], [-4.439, -9.917, 20.988], [-5.898, -4.123, 20.918], [-7.504, -9.05, 21.249], [-2.911, -3.26, 21.174]]}}, {"contact_face": "(101)", "contact_strains_percent": [2.2, -0.3], "area_angstrom2": 70.6, "formula": "Au12Ga64O96Pb26", "electron_barrier_eV": 0.28, "hole_barrier_eV": 3.91, "interface_energy_J_per_m2": 1.05, "rough_electron_barriers_at_the_semiconductors_upper_and_lower_faces_from_the_field_in_its_middle_eV": [0.36, 0.2], "k_mesh": [4, 2, 1], "largest_force_eV_per_angstrom": 0.07, "relaxation_settled": true, "thickest_mixed_layer_angstrom": 0.0, "contact_atoms": 38, "contact_atoms_over_3.6_angstrom_from_the_semiconductors": 33, "structure_from_the_learned_potential": {"lattice_angstrom": [[-6.077, 0.0, 0.0], [-3.038, -11.616, 0.0], [0.444, 5.498, 40.324]], "species": ["Pb", "Pb", "Au", "Au", "Pb", "Pb", "Pb", "Pb", "O", "O", "O", "O", "O", "O", "O", "O", "Ga", "Ga", "Ga", "Ga", "Ga", "Ga", "Ga", "Ga", "O", "O", "O", "O", "O", "O", "O", "O", "Ga", "Ga", "Ga", "Ga", "Ga", "Ga", "Ga", "Ga", "O", "O", "O", "O", "O", "O", "O", "O", "O", "O", "O", "O", "O", "O", "O", "O", "Ga", "Ga", "Ga", "Ga", "Ga", "Ga", "Ga", "Ga", "O", "O", "O", "O", "O", "O", "O", "O", "Ga", "Ga", "Ga", "Ga", "Ga", "Ga", "Ga", "Ga", "O", "O", "O", "O", "O", "O", "O", "O", "O", "O", "O", "O", "O", "O", "O", "O", "Ga", "Ga", "Ga", "Ga", "Ga", "Ga", "Ga", "Ga", "O", "O", "O", "O", "O", "O", "O", "O", "Ga", "Ga", "Ga", "Ga", "Ga", "Ga", "Ga", "Ga", "O", "O", "O", "O", "O", "O", "O", "O", "O", "O", "O", "O", "O", "O", "O", "O", "Ga", "Ga", "Ga", "Ga", "Ga", "Ga", "Ga", "Ga", "O", "O", "O", "O", "O", "O", "O", "O", "Ga", "Ga", "Ga", "Ga", "Ga", "Ga", "Ga", "Ga", "O", "O", "O", "O", "O", "O", "O", "O", "Pb", "Pb", "Pb", "Pb", "Au", "Au", "Pb", "Pb", "Au", "Au", "Pb", "Pb", "Pb", "Pb", "Au", "Au", "Pb", "Pb", "Pb", "Pb", "Au", "Au", "Pb", "Pb", "Pb", "Pb", "Au", "Au", "Pb", "Pb"], "cartesian_positions_angstrom": [[-7.674, -8.639, -15.124], [-3.125, -2.799, -15.029], [-4.655, -9.205, -15.2], [-6.192, -3.355, -15.182], [-4.515, -6.253, -14.424], [-5.981, -0.387, -14.58], [-7.545, -5.322, -13.481], [-5.964, -11.188, -13.513], [-1.514, -4.155, -11.056], [-4.567, -9.944, -11.041], [-7.589, -9.928, -11.048], [-4.554, -4.118, -11.042], [-4.557, -1.584, -11.014], [-7.599, -7.396, -11.01], [-1.521, -1.61, -11.007], [-4.556, -7.405, -11.018], [-3.043, -8.672, -10.736], [-6.063, -2.85, -10.734], [-3.051, -2.851, -10.73], [-6.076, -8.658, -10.722], [-7.596, -11.558, -10.089], [-4.554, -5.754, -10.106], [-1.517, -5.775, -10.047], [-4.556, -11.575, -10.081], [-3.036, -11.553, -9.052], [-6.062, -5.745, -9.047], [-6.077, -11.554, -9.05], [-3.048, -5.743, -9.046], [-6.078, -2.904, -8.857], [-3.039, -8.708, -8.856], [-3.035, -2.906, -8.856], [-6.078, -8.703, -8.848], [-4.557, -2.866, -7.811], [-7.598, -8.674, -7.805], [-4.556, -8.671, -7.805], [-1.518, -2.864, -7.806], [-6.076, -0.041, -7.058], [-3.039, -0.041, -7.059], [-6.073, -5.849, -7.054], [-3.041, -5.848, -7.053], [-1.518, -1.239, -7.0], [-7.596, -7.045, -7.004], [-4.556, -1.241, -7.002], [-4.556, -7.05, -6.989], [-4.557, -10.272, -6.894], [-4.556, -4.463, -6.891], [-1.518, -4.464, -6.893], [-7.596, -10.274, -6.894], [-3.038, -11.461, -5.067], [-6.076, -11.461, -5.069], [-6.076, -5.653, -5.066], [-3.037, -5.652, -5.066], [-3.038, -8.846, -4.931], [-6.076, -8.846, -4.931], [-6.076, -3.038, -4.931], [-3.038, -3.038, -4.931], [-7.596, -10.055, -4.864], [-4.557, -10.055, -4.864], [-4.557, -4.247, -4.864], [-1.519, -4.247, -4.864], [-6.076, -1.428, -4.054], [-3.038, -1.428, -4.054], [-6.076, -7.236, -4.054], [-3.038, -7.236, -4.054], [-4.557, -1.385, -3.02], [-1.519, -1.385, -3.02], [-4.557, -7.193, -3.02], [-7.596, -7.193, -3.02], [-7.596, -10.19, -2.931], [-4.557, -10.19, -2.931], [-4.557, -4.382, -2.931], [-1.519, -4.382, -2.931], [-6.076, -10.147, -1.897], [-3.038, -10.147, -1.897], [-3.038, -4.339, -1.897], [-6.076, -4.339, -1.897], [-4.557, -1.52, -1.087], [-1.519, -1.52, -1.087], [-4.557, -7.328, -1.087], [-7.596, -7.328, -1.087], [-3.038, -2.729, -1.02], [-6.076, -2.729, -1.02], [-3.038, -8.537, -1.02], [-6.076, -8.537, -1.02], [-3.038, -0.118, -0.913], [-6.076, -0.118, -0.913], [-3.038, -5.926, -0.913], [-6.076, -5.926, -0.913], [-4.557, -1.303, 0.913], [-1.519, -1.303, 0.913], [-4.557, -7.111, 0.913], [-7.596, -7.111, 0.913], [-7.596, -10.308, 1.02], [-4.557, -10.308, 1.02], [-4.557, -4.5, 1.02], [-1.519, -4.5, 1.02], [-6.076, -11.517, 1.087], [-3.038, -11.517, 1.087], [-3.038, -5.709, 1.087], [-6.076, -5.709, 1.087], [-4.557, -2.89, 1.897], [-1.519, -2.89, 1.897], [-4.557, -8.698, 1.897], [-7.596, -8.698, 1.897], [-3.038, -2.847, 2.931], [-6.076, -2.847, 2.931], [-3.038, -8.655, 2.931], [-6.076, -8.655, 2.931], [-3.038, -0.036, 3.02], [-6.076, -0.036, 3.02], [-3.038, -5.844, 3.02], [-6.076, -5.844, 3.02], [-4.557, -11.61, 4.054], [-7.596, -11.61, 4.054], [-1.519, -5.802, 4.054], [-4.557, -5.802, 4.054], [-3.038, -2.982, 4.864], [-6.076, -2.982, 4.864], [-3.038, -8.79, 4.864], [-6.076, -8.79, 4.864], [-1.519, -4.192, 4.931], [-4.557, -4.192, 4.931], [-7.596, -10.0, 4.931], [-4.557, -10.0, 4.931], [-1.518, -1.577, 5.066], [-4.559, -1.577, 5.066], [-7.595, -7.386, 5.065], [-4.556, -7.386, 5.066], [-3.038, -2.764, 6.89], [-6.078, -2.764, 6.892], [-6.075, -8.576, 6.893], [-3.036, -8.574, 6.895], [-6.076, -5.993, 6.988], [-3.037, -5.994, 6.995], [-3.04, -0.181, 6.995], [-6.077, -0.184, 6.999], [-4.558, -7.19, 7.056], [-7.594, -7.191, 7.056], [-1.522, -1.378, 7.057], [-4.558, -1.38, 7.058], [-3.035, -4.366, 7.796], [-6.077, -4.369, 7.795], [-3.033, -10.174, 7.806], [-6.076, -10.175, 7.809], [-1.518, -4.338, 8.842], [-4.557, -4.338, 8.835], [-4.554, -10.147, 8.849], [-7.594, -10.147, 8.857], [-7.586, -7.292, 9.048], [-4.56, -7.289, 9.048], [-1.528, -1.476, 9.052], [-4.556, -1.482, 9.053], [-3.034, -7.285, 10.07], [-6.081, -1.466, 10.074], [-6.073, -7.262, 10.098], [-3.042, -1.46, 10.103], [-1.522, -4.356, 10.72], [-4.557, -4.358, 10.707], [-4.564, -10.156, 10.724], [-7.584, -10.147, 10.738], [-6.073, -5.614, 11.003], [-3.032, -5.651, 11.02], [-3.044, -3.115, 11.008], [-6.076, -11.428, 11.02], [-3.037, -11.452, 11.036], [-6.068, -8.896, 11.036], [-6.086, -3.09, 11.03], [-3.039, -8.914, 11.014], [-6.058, -0.39, 13.748], [-3.47, -6.436, 13.78], [-5.428, -3.678, 13.946], [-5.66, -10.003, 14.324], [-8.482, -9.246, 14.455], [-1.902, -4.327, 15.088], [-7.126, -7.088, 15.991], [-2.837, -1.549, 15.76], [-5.909, -2.228, 16.404], [-4.356, -8.116, 16.257], [-4.335, -5.032, 16.86], [-8.799, -10.893, 16.948], [-5.817, -10.188, 18.079], [-7.442, -4.285, 18.188], [-1.346, -1.272, 18.646], [-5.57, -7.19, 18.802], [-4.263, -2.064, 18.991], [-8.703, -7.932, 18.892], [-5.666, 0.71, 20.504], [-4.163, -5.075, 20.471], [-2.66, -0.064, 20.84], [-7.288, -5.935, 20.712], [-7.126, -2.86, 21.376], [-5.59, -8.716, 21.413], [-8.684, -7.972, 22.601], [-4.154, -2.135, 22.636], [-6.987, -10.795, 23.299], [-2.417, -4.962, 23.155], [-0.996, -0.115, 23.467], [-5.564, -5.937, 23.45]]}, "structure_relaxed_in_r2scan": {"lattice_angstrom": [[-6.077, 0.0, 0.0], [-3.038, -11.616, 0.0], [0.324, 5.541, 40.3]], "species": ["Pb", "Pb", "Au", "Au", "Pb", "Pb", "Pb", "Pb", "O", "O", "O", "O", "O", "O", "O", "O", "Ga", "Ga", "Ga", "Ga", "Ga", "Ga", "Ga", "Ga", "O", "O", "O", "O", "O", "O", "O", "O", "Ga", "Ga", "Ga", "Ga", "Ga", "Ga", "Ga", "Ga", "O", "O", "O", "O", "O", "O", "O", "O", "O", "O", "O", "O", "O", "O", "O", "O", "Ga", "Ga", "Ga", "Ga", "Ga", "Ga", "Ga", "Ga", "O", "O", "O", "O", "O", "O", "O", "O", "Ga", "Ga", "Ga", "Ga", "Ga", "Ga", "Ga", "Ga", "O", "O", "O", "O", "O", "O", "O", "O", "O", "O", "O", "O", "O", "O", "O", "O", "Ga", "Ga", "Ga", "Ga", "Ga", "Ga", "Ga", "Ga", "O", "O", "O", "O", "O", "O", "O", "O", "Ga", "Ga", "Ga", "Ga", "Ga", "Ga", "Ga", "Ga", "O", "O", "O", "O", "O", "O", "O", "O", "O", "O", "O", "O", "O", "O", "O", "O", "Ga", "Ga", "Ga", "Ga", "Ga", "Ga", "Ga", "Ga", "O", "O", "O", "O", "O", "O", "O", "O", "Ga", "Ga", "Ga", "Ga", "Ga", "Ga", "Ga", "Ga", "O", "O", "O", "O", "O", "O", "O", "O", "Pb", "Pb", "Pb", "Pb", "Au", "Au", "Pb", "Pb", "Au", "Au", "Pb", "Pb", "Pb", "Pb", "Au", "Au", "Pb", "Pb", "Pb", "Pb", "Au", "Au", "Pb", "Pb", "Pb", "Pb", "Au", "Au", "Pb", "Pb"], "cartesian_positions_angstrom": [[-7.723, -8.525, -14.955], [-3.003, -2.688, -15.024], [-4.725, -9.236, -15.263], [-6.14, -3.45, -15.248], [-4.579, -6.254, -14.587], [-6.007, -0.433, -14.669], [-7.641, -5.372, -13.621], [-6.024, -11.295, -13.668], [-1.516, -4.134, -10.975], [-4.558, -9.929, -10.974], [-7.596, -9.925, -10.978], [-4.557, -4.118, -10.983], [-4.56, -1.6, -10.955], [-7.596, -7.409, -10.945], [-1.515, -1.612, -10.953], [-4.556, -7.409, -10.965], [-3.041, -8.673, -10.721], [-6.069, -2.86, -10.72], [-3.044, -2.859, -10.729], [-6.074, -8.666, -10.719], [-7.596, -11.566, -10.081], [-4.557, -5.758, -10.092], [-1.518, -5.769, -10.049], [-4.557, -11.573, -10.082], [-3.039, -11.556, -9.022], [-6.067, -5.75, -9.015], [-6.076, -11.556, -9.022], [-3.047, -5.748, -9.015], [-6.076, -2.896, -8.823], [-3.039, -8.697, -8.822], [-3.038, -2.894, -8.828], [-6.075, -8.697, -8.822], [-4.555, -2.86, -7.804], [-7.596, -8.667, -7.802], [-4.557, -8.666, -7.799], [-1.52, -2.859, -7.804], [-6.076, -0.044, -7.063], [-3.038, -0.043, -7.063], [-6.074, -5.852, -7.057], [-3.04, -5.852, -7.057], [-1.519, -1.243, -6.96], [-7.595, -7.049, -6.96], [-4.557, -1.243, -6.96], [-4.557, -7.053, -6.948], [-4.557, -10.271, -6.868], [-4.556, -4.462, -6.865], [-1.519, -4.463, -6.869], [-7.596, -10.271, -6.868], [-3.038, -11.454, -5.042], [-6.077, -11.454, -5.041], [-6.077, -5.645, -5.04], [-3.038, -5.645, -5.039], [-3.038, -8.846, -4.931], [-6.076, -8.846, -4.931], [-6.076, -3.038, -4.931], [-3.038, -3.038, -4.931], [-7.596, -10.055, -4.864], [-4.557, -10.055, -4.864], [-4.557, -4.247, -4.864], [-1.519, -4.247, -4.864], [-6.076, -1.428, -4.054], [-3.038, -1.428, -4.054], [-6.076, -7.236, -4.054], [-3.038, -7.236, -4.054], [-4.557, -1.385, -3.02], [-1.519, -1.385, -3.02], [-4.557, -7.193, -3.02], [-7.596, -7.193, -3.02], [-7.596, -10.19, -2.931], [-4.557, -10.19, -2.931], [-4.557, -4.382, -2.931], [-1.519, -4.382, -2.931], [-6.076, -10.147, -1.897], [-3.038, -10.147, -1.897], [-3.038, -4.339, -1.897], [-6.076, -4.339, -1.897], [-4.557, -1.52, -1.087], [-1.519, -1.52, -1.087], [-4.557, -7.328, -1.087], [-7.596, -7.328, -1.087], [-3.038, -2.729, -1.02], [-6.076, -2.729, -1.02], [-3.038, -8.537, -1.02], [-6.076, -8.537, -1.02], [-3.038, -0.118, -0.913], [-6.076, -0.118, -0.913], [-3.038, -5.926, -0.913], [-6.076, -5.926, -0.913], [-4.557, -1.303, 0.913], [-1.519, -1.303, 0.913], [-4.557, -7.111, 0.913], [-7.596, -7.111, 0.913], [-7.596, -10.308, 1.02], [-4.557, -10.308, 1.02], [-4.557, -4.5, 1.02], [-1.519, -4.5, 1.02], [-6.076, -11.517, 1.087], [-3.038, -11.517, 1.087], [-3.038, -5.709, 1.087], [-6.076, -5.709, 1.087], [-4.557, -2.89, 1.897], [-1.519, -2.89, 1.897], [-4.557, -8.698, 1.897], [-7.596, -8.698, 1.897], [-3.038, -2.847, 2.931], [-6.076, -2.847, 2.931], [-3.038, -8.655, 2.931], [-6.076, -8.655, 2.931], [-3.038, -0.036, 3.02], [-6.076, -0.036, 3.02], [-3.038, -5.844, 3.02], [-6.076, -5.844, 3.02], [-4.557, -11.61, 4.054], [-7.596, -11.61, 4.054], [-1.519, -5.802, 4.054], [-4.557, -5.802, 4.054], [-3.038, -2.982, 4.864], [-6.076, -2.982, 4.864], [-3.038, -8.79, 4.864], [-6.076, -8.79, 4.864], [-1.519, -4.192, 4.931], [-4.557, -4.192, 4.931], [-7.596, -10.0, 4.931], [-4.557, -10.0, 4.931], [-1.522, -1.584, 5.036], [-4.561, -1.584, 5.035], [-7.598, -7.392, 5.035], [-4.56, -7.392, 5.035], [-3.045, -2.762, 6.863], [-6.082, -2.762, 6.866], [-6.081, -8.571, 6.864], [-3.043, -8.571, 6.866], [-6.082, -5.978, 6.948], [-3.045, -5.98, 6.951], [-3.047, -0.168, 6.946], [-6.084, -0.17, 6.954], [-4.564, -7.18, 7.06], [-7.6, -7.18, 7.059], [-1.528, -1.37, 7.059], [-4.564, -1.371, 7.06], [-3.049, -4.364, 7.804], [-6.084, -4.366, 7.805], [-3.046, -10.172, 7.81], [-6.087, -10.173, 7.808], [-1.529, -4.329, 8.82], [-4.566, -4.328, 8.826], [-4.567, -10.139, 8.827], [-7.604, -10.138, 8.832], [-7.6, -7.276, 9.012], [-4.569, -7.274, 9.013], [-1.54, -1.461, 9.012], [-4.565, -1.464, 9.015], [-3.046, -7.261, 10.064], [-6.092, -1.45, 10.058], [-6.085, -7.251, 10.081], [-3.052, -1.447, 10.09], [-1.538, -4.345, 10.723], [-4.568, -4.341, 10.731], [-4.576, -10.144, 10.73], [-7.601, -10.134, 10.739], [-6.09, -5.603, 10.951], [-3.047, -5.617, 10.952], [-3.05, -3.091, 10.972], [-6.092, -11.413, 10.965], [-3.053, -11.424, 10.962], [-6.083, -8.887, 10.977], [-6.101, -3.079, 10.965], [-3.052, -8.897, 10.963], [-5.837, -0.389, 13.824], [-3.84, -6.779, 13.899], [-5.585, -3.802, 14.08], [-5.509, -10.134, 14.62], [-8.325, -9.178, 14.467], [-2.198, -4.451, 14.804], [-6.86, -6.957, 15.719], [-2.454, -1.595, 15.73], [-5.487, -2.328, 16.529], [-4.118, -8.244, 16.548], [-4.175, -5.146, 16.928], [-8.762, -11.001, 16.886], [-5.798, -10.253, 18.046], [-7.263, -4.309, 17.995], [-1.329, -1.305, 18.578], [-5.754, -7.139, 18.688], [-4.169, -2.146, 19.158], [-8.624, -8.064, 19.042], [-5.623, 0.618, 20.492], [-4.142, -5.142, 20.482], [-2.538, -0.118, 20.871], [-7.28, -5.928, 20.738], [-7.124, -2.899, 21.262], [-5.525, -8.711, 21.288], [-8.692, -7.942, 22.508], [-4.174, -2.1, 22.55], [-6.996, -10.641, 23.2], [-2.501, -4.826, 23.161], [-1.106, -0.212, 23.488], [-5.732, -5.925, 23.446]]}}, {"contact_face": "(310)", "contact_strains_percent": [5.6, -0.6], "area_angstrom2": 70.6, "formula": "Au10Ga64O96Pb25", "electron_barrier_eV": 0.14, "hole_barrier_eV": 4.04, "interface_energy_J_per_m2": 1.03, "k_mesh": [4, 2, 1], "largest_force_eV_per_angstrom": 0.06, "relaxation_settled": true, "thickest_mixed_layer_angstrom": 0.0, "contact_atoms": 35, "contact_atoms_over_3.6_angstrom_from_the_semiconductors": 31, "structure_from_the_learned_potential": {"lattice_angstrom": [[-6.077, 0.0, 0.0], [-3.038, -11.616, 0.0], [-3.641, -1.837, 39.872]], "species": ["Pb", "Pb", "Au", "Au", "Pb", "Pb", "Pb", "Au", "Pb", "Au", "Pb", "Pb", "Pb", "O", "O", "O", "O", "O", "O", "O", "O", "Ga", "Ga", "Ga", "Ga", "Ga", "Ga", "Ga", "Ga", "O", "O", "O", "O", "O", "O", "O", "O", "Ga", "Ga", "Ga", "Ga", "Ga", "Ga", "Ga", "Ga", "O", "O", "O", "O", "O", "O", "O", "O", "O", "O", "O", "O", "O", "O", "O", "O", "Ga", "Ga", "Ga", "Ga", "Ga", "Ga", "Ga", "Ga", "O", "O", "O", "O", "O", "O", "O", "O", "Ga", "Ga", "Ga", "Ga", "Ga", "Ga", "Ga", "Ga", "O", "O", "O", "O", "O", "O", "O", "O", "O", "O", "O", "O", "O", "O", "O", "O", "Ga", "Ga", "Ga", "Ga", "Ga", "Ga", "Ga", "Ga", "O", "O", "O", "O", "O", "O", "O", "O", "Ga", "Ga", "Ga", "Ga", "Ga", "Ga", "Ga", "Ga", "O", "O", "O", "O", "O", "O", "O", "O", "O", "O", "O", "O", "O", "O", "O", "O", "Ga", "Ga", "Ga", "Ga", "Ga", "Ga", "Ga", "Ga", "O", "O", "O", "O", "O", "O", "O", "O", "Ga", "Ga", "Ga", "Ga", "Ga", "Ga", "Ga", "Ga", "O", "O", "O", "O", "O", "O", "O", "O", "Pb", "Pb", "Pb", "Pb", "Pb", "Pb", "Au", "Au", "Pb", "Pb", "Pb", "Pb", "Au", "Au", "Pb", "Pb", "Pb", "Pb", "Au", "Au", "Pb", "Pb"], "cartesian_positions_angstrom": [[-2.328, -3.111, -17.667], [-5.287, -10.938, -16.98], [-3.743, -8.309, -16.885], [-6.894, -8.326, -16.85], [-5.336, -5.725, -16.765], [-5.269, -1.293, -16.37], [-8.372, -9.998, -14.823], [-6.846, -3.534, -15.201], [-2.358, -6.348, -14.785], [-3.756, -3.62, -15.086], [-2.256, -1.276, -14.247], [-5.292, -8.443, -14.308], [-5.423, -5.241, -13.378], [-4.556, -9.923, -11.043], [-7.597, -9.934, -11.039], [-1.508, -4.12, -11.025], [-4.564, -4.152, -11.022], [-1.53, -1.587, -11.03], [-7.592, -7.402, -11.011], [-4.559, -1.616, -10.998], [-4.551, -7.398, -10.995], [-3.037, -2.861, -10.72], [-6.08, -8.678, -10.725], [-6.089, -2.837, -10.706], [-3.032, -8.677, -10.728], [-4.56, -11.553, -10.103], [-7.597, -11.568, -10.103], [-1.512, -5.763, -10.09], [-4.549, -5.78, -10.036], [-3.041, -11.562, -9.064], [-6.078, -11.557, -9.062], [-3.019, -5.742, -9.033], [-6.081, -5.745, -9.031], [-3.039, -2.905, -8.845], [-6.075, -8.704, -8.846], [-6.08, -2.899, -8.837], [-3.035, -8.704, -8.848], [-4.557, -2.863, -7.797], [-4.555, -8.671, -7.806], [-1.523, -2.865, -7.795], [-7.594, -8.67, -7.804], [-6.078, -0.039, -7.067], [-3.04, -0.037, -7.066], [-3.033, -5.852, -7.049], [-6.077, -5.852, -7.049], [-4.558, -1.236, -6.996], [-4.554, -7.047, -6.993], [-1.521, -1.237, -6.994], [-7.593, -7.053, -6.977], [-4.557, -10.273, -6.893], [-7.596, -10.272, -6.893], [-4.556, -4.465, -6.886], [-1.519, -4.465, -6.882], [-3.039, -11.46, -5.066], [-6.076, -11.459, -5.066], [-6.074, -5.651, -5.061], [-3.038, -5.651, -5.06], [-3.038, -8.846, -4.931], [-6.076, -8.846, -4.931], [-6.076, -3.038, -4.931], [-3.038, -3.038, -4.931], [-7.596, -10.055, -4.864], [-4.557, -10.055, -4.864], [-4.557, -4.247, -4.864], [-1.519, -4.247, -4.864], [-6.076, -1.428, -4.054], [-3.038, -1.428, -4.054], [-6.076, -7.236, -4.054], [-3.038, -7.236, -4.054], [-4.557, -1.385, -3.02], [-1.519, -1.385, -3.02], [-4.557, -7.193, -3.02], [-7.596, -7.193, -3.02], [-7.596, -10.19, -2.931], [-4.557, -10.19, -2.931], [-4.557, -4.382, -2.931], [-1.519, -4.382, -2.931], [-6.076, -10.147, -1.897], [-3.038, -10.147, -1.897], [-3.038, -4.339, -1.897], [-6.076, -4.339, -1.897], [-4.557, -1.52, -1.087], [-1.519, -1.52, -1.087], [-4.557, -7.328, -1.087], [-7.596, -7.328, -1.087], [-3.038, -2.729, -1.02], [-6.076, -2.729, -1.02], [-3.038, -8.537, -1.02], [-6.076, -8.537, -1.02], [-3.038, -0.118, -0.913], [-6.076, -0.118, -0.913], [-3.038, -5.926, -0.913], [-6.076, -5.926, -0.913], [-4.557, -1.303, 0.913], [-1.519, -1.303, 0.913], [-4.557, -7.111, 0.913], [-7.596, -7.111, 0.913], [-7.596, -10.308, 1.02], [-4.557, -10.308, 1.02], [-4.557, -4.5, 1.02], [-1.519, -4.5, 1.02], [-6.076, -11.517, 1.087], [-3.038, -11.517, 1.087], [-3.038, -5.709, 1.087], [-6.076, -5.709, 1.087], [-4.557, -2.89, 1.897], [-1.519, -2.89, 1.897], [-4.557, -8.698, 1.897], [-7.596, -8.698, 1.897], [-3.038, -2.847, 2.931], [-6.076, -2.847, 2.931], [-3.038, -8.655, 2.931], [-6.076, -8.655, 2.931], [-3.038, -0.036, 3.02], [-6.076, -0.036, 3.02], [-3.038, -5.844, 3.02], [-6.076, -5.844, 3.02], [-4.557, -11.61, 4.054], [-7.596, -11.61, 4.054], [-1.519, -5.802, 4.054], [-4.557, -5.802, 4.054], [-3.038, -2.982, 4.864], [-6.076, -2.982, 4.864], [-3.038, -8.79, 4.864], [-6.076, -8.79, 4.864], [-1.519, -4.192, 4.931], [-4.557, -4.192, 4.931], [-7.596, -10.0, 4.931], [-4.557, -10.0, 4.931], [-1.518, -1.578, 5.065], [-4.558, -1.578, 5.066], [-7.596, -7.384, 5.067], [-4.557, -7.384, 5.068], [-6.076, -2.768, 6.893], [-3.038, -8.575, 6.89], [-3.039, -2.767, 6.89], [-6.076, -8.574, 6.89], [-6.077, -5.993, 7.001], [-3.038, -5.994, 7.004], [-6.078, -0.188, 6.994], [-3.039, -0.186, 6.993], [-4.559, -7.19, 7.061], [-7.596, -7.19, 7.061], [-1.521, -1.386, 7.057], [-4.558, -1.385, 7.058], [-6.075, -4.367, 7.809], [-3.036, -4.366, 7.806], [-3.037, -10.177, 7.796], [-6.075, -10.176, 7.795], [-4.556, -10.145, 8.84], [-4.554, -4.33, 8.849], [-1.519, -4.331, 8.851], [-7.595, -10.144, 8.84], [-4.562, -7.302, 9.055], [-1.527, -1.488, 9.05], [-7.594, -7.302, 9.054], [-4.555, -1.488, 9.05], [-6.077, -7.266, 10.101], [-3.039, -7.251, 10.08], [-3.041, -1.479, 10.095], [-6.079, -1.492, 10.076], [-4.576, -10.169, 10.708], [-4.562, -4.367, 10.729], [-1.517, -4.369, 10.731], [-7.577, -10.169, 10.708], [-3.039, -11.442, 10.989], [-6.076, -11.445, 11.007], [-6.075, -5.622, 10.998], [-3.039, -5.626, 11.012], [-6.078, -8.911, 11.034], [-3.04, -8.901, 11.034], [-6.081, -3.101, 11.044], [-3.042, -3.101, 11.059], [-9.066, -11.898, 13.727], [-9.073, -8.501, 13.792], [-2.936, -2.219, 14.181], [-6.021, -10.403, 14.411], [-5.976, -7.425, 15.767], [-6.016, -3.294, 15.632], [-4.491, -12.418, 16.409], [-7.491, -12.444, 16.371], [-2.925, -5.948, 16.318], [-9.008, -9.744, 16.71], [-2.944, -2.99, 17.876], [-5.987, -10.25, 18.06], [-7.481, -7.488, 18.43], [-4.456, -7.535, 18.396], [-5.956, -4.831, 18.574], [-9.005, -12.68, 18.977], [-8.985, -9.618, 20.264], [-2.96, -5.739, 20.35], [-4.384, -2.889, 20.755], [-7.568, -3.0, 20.647], [-5.899, -11.862, 20.974], [-5.959, -8.031, 21.133]]}, "structure_relaxed_in_r2scan": {"lattice_angstrom": [[-6.077, 0.0, 0.0], [-3.038, -11.616, 0.0], [-3.61, -1.805, 39.906]], "species": ["Pb", "Pb", "Au", "Au", "Pb", "Pb", "Pb", "Au", "Pb", "Au", "Pb", "Pb", "Pb", "O", "O", "O", "O", "O", "O", "O", "O", "Ga", "Ga", "Ga", "Ga", "Ga", "Ga", "Ga", "Ga", "O", "O", "O", "O", "O", "O", "O", "O", "Ga", "Ga", "Ga", "Ga", "Ga", "Ga", "Ga", "Ga", "O", "O", "O", "O", "O", "O", "O", "O", "O", "O", "O", "O", "O", "O", "O", "O", "Ga", "Ga", "Ga", "Ga", "Ga", "Ga", "Ga", "Ga", "O", "O", "O", "O", "O", "O", "O", "O", "Ga", "Ga", "Ga", "Ga", "Ga", "Ga", "Ga", "Ga", "O", "O", "O", "O", "O", "O", "O", "O", "O", "O", "O", "O", "O", "O", "O", "O", "Ga", "Ga", "Ga", "Ga", "Ga", "Ga", "Ga", "Ga", "O", "O", "O", "O", "O", "O", "O", "O", "Ga", "Ga", "Ga", "Ga", "Ga", "Ga", "Ga", "Ga", "O", "O", "O", "O", "O", "O", "O", "O", "O", "O", "O", "O", "O", "O", "O", "O", "Ga", "Ga", "Ga", "Ga", "Ga", "Ga", "Ga", "Ga", "O", "O", "O", "O", "O", "O", "O", "O", "Ga", "Ga", "Ga", "Ga", "Ga", "Ga", "Ga", "Ga", "O", "O", "O", "O", "O", "O", "O", "O", "Pb", "Pb", "Pb", "Pb", "Pb", "Pb", "Au", "Au", "Pb", "Pb", "Pb", "Pb", "Au", "Au", "Pb", "Pb", "Pb", "Pb", "Au", "Au", "Pb", "Pb"], "cartesian_positions_angstrom": [[-2.32, -2.964, -17.534], [-5.378, -11.032, -17.142], [-3.773, -8.347, -16.934], [-6.923, -8.41, -17.002], [-5.45, -5.79, -16.693], [-5.313, -1.248, -16.487], [-8.381, -10.007, -14.898], [-6.786, -3.469, -15.044], [-2.353, -6.346, -14.863], [-3.781, -3.576, -15.0], [-2.304, -1.133, -14.457], [-5.369, -8.398, -14.417], [-5.374, -5.382, -13.435], [-4.554, -9.929, -10.985], [-7.594, -9.934, -10.985], [-1.512, -4.115, -10.968], [-4.548, -4.124, -10.942], [-1.519, -1.596, -10.964], [-7.593, -7.413, -10.954], [-4.555, -1.607, -10.96], [-4.545, -7.415, -10.922], [-3.03, -2.86, -10.716], [-6.075, -8.679, -10.723], [-6.078, -2.849, -10.71], [-3.03, -8.679, -10.717], [-4.556, -11.563, -10.084], [-7.594, -11.57, -10.087], [-1.511, -5.761, -10.084], [-4.548, -5.771, -10.038], [-3.037, -11.559, -9.024], [-6.076, -11.557, -9.025], [-3.02, -5.747, -9.006], [-6.079, -5.748, -9.006], [-3.034, -2.887, -8.818], [-6.074, -8.702, -8.823], [-6.075, -2.888, -8.816], [-3.032, -8.704, -8.818], [-4.554, -2.858, -7.798], [-4.554, -8.667, -7.803], [-1.517, -2.858, -7.795], [-7.59, -8.666, -7.799], [-6.074, -0.041, -7.064], [-3.036, -0.041, -7.064], [-3.031, -5.853, -7.053], [-6.074, -5.853, -7.053], [-4.555, -1.24, -6.956], [-4.553, -7.05, -6.958], [-1.517, -1.24, -6.955], [-7.59, -7.054, -6.945], [-4.555, -10.271, -6.868], [-7.593, -10.272, -6.866], [-4.554, -4.463, -6.865], [-1.516, -4.463, -6.861], [-3.038, -11.452, -5.039], [-6.076, -11.452, -5.039], [-6.074, -5.644, -5.037], [-3.038, -5.645, -5.037], [-3.038, -8.846, -4.931], [-6.076, -8.846, -4.931], [-6.076, -3.038, -4.931], [-3.038, -3.038, -4.931], [-7.596, -10.055, -4.864], [-4.557, -10.055, -4.864], [-4.557, -4.247, -4.864], [-1.519, -4.247, -4.864], [-6.076, -1.428, -4.054], [-3.038, -1.428, -4.054], [-6.076, -7.236, -4.054], [-3.038, -7.236, -4.054], [-4.557, -1.385, -3.02], [-1.519, -1.385, -3.02], [-4.557, -7.193, -3.02], [-7.596, -7.193, -3.02], [-7.596, -10.19, -2.931], [-4.557, -10.19, -2.931], [-4.557, -4.382, -2.931], [-1.519, -4.382, -2.931], [-6.076, -10.147, -1.897], [-3.038, -10.147, -1.897], [-3.038, -4.339, -1.897], [-6.076, -4.339, -1.897], [-4.557, -1.52, -1.087], [-1.519, -1.52, -1.087], [-4.557, -7.328, -1.087], [-7.596, -7.328, -1.087], [-3.038, -2.729, -1.02], [-6.076, -2.729, -1.02], [-3.038, -8.537, -1.02], [-6.076, -8.537, -1.02], [-3.038, -0.118, -0.913], [-6.076, -0.118, -0.913], [-3.038, -5.926, -0.913], [-6.076, -5.926, -0.913], [-4.557, -1.303, 0.913], [-1.519, -1.303, 0.913], [-4.557, -7.111, 0.913], [-7.596, -7.111, 0.913], [-7.596, -10.308, 1.02], [-4.557, -10.308, 1.02], [-4.557, -4.5, 1.02], [-1.519, -4.5, 1.02], [-6.076, -11.517, 1.087], [-3.038, -11.517, 1.087], [-3.038, -5.709, 1.087], [-6.076, -5.709, 1.087], [-4.557, -2.89, 1.897], [-1.519, -2.89, 1.897], [-4.557, -8.698, 1.897], [-7.596, -8.698, 1.897], [-3.038, -2.847, 2.931], [-6.076, -2.847, 2.931], [-3.038, -8.655, 2.931], [-6.076, -8.655, 2.931], [-3.038, -0.036, 3.02], [-6.076, -0.036, 3.02], [-3.038, -5.844, 3.02], [-6.076, -5.844, 3.02], [-4.557, -11.61, 4.054], [-7.596, -11.61, 4.054], [-1.519, -5.802, 4.054], [-4.557, -5.802, 4.054], [-3.038, -2.982, 4.864], [-6.076, -2.982, 4.864], [-3.038, -8.79, 4.864], [-6.076, -8.79, 4.864], [-1.519, -4.192, 4.931], [-4.557, -4.192, 4.931], [-7.596, -10.0, 4.931], [-4.557, -10.0, 4.931], [-1.519, -1.584, 5.039], [-4.558, -1.584, 5.039], [-7.596, -7.392, 5.039], [-4.557, -7.392, 5.039], [-6.076, -2.766, 6.865], [-3.038, -8.573, 6.867], [-3.038, -2.766, 6.864], [-6.077, -8.572, 6.865], [-6.076, -5.986, 6.95], [-3.038, -5.987, 6.954], [-6.076, -0.179, 6.956], [-3.039, -0.18, 6.953], [-4.558, -7.186, 7.058], [-7.595, -7.186, 7.058], [-1.519, -1.378, 7.058], [-4.558, -1.379, 7.058], [-6.076, -4.371, 7.796], [-3.038, -4.37, 7.796], [-3.038, -10.178, 7.799], [-6.077, -10.178, 7.794], [-4.559, -10.143, 8.815], [-4.557, -4.337, 8.819], [-1.519, -4.337, 8.818], [-7.594, -10.143, 8.818], [-4.561, -7.28, 9.016], [-1.52, -1.487, 9.014], [-7.592, -7.28, 9.017], [-4.557, -1.486, 9.015], [-6.076, -7.268, 10.083], [-3.039, -7.261, 10.068], [-3.038, -1.469, 10.075], [-6.077, -1.478, 10.07], [-4.566, -10.165, 10.71], [-4.56, -4.365, 10.714], [-1.517, -4.365, 10.713], [-7.586, -10.166, 10.715], [-3.04, -11.432, 10.936], [-6.075, -11.434, 10.944], [-6.076, -5.62, 10.96], [-3.038, -5.62, 10.958], [-6.076, -8.907, 10.975], [-3.039, -8.909, 10.958], [-6.077, -3.108, 10.981], [-3.038, -3.104, 10.986], [-9.006, -11.924, 13.905], [-8.945, -8.424, 13.972], [-2.994, -2.056, 14.166], [-5.971, -10.5, 14.493], [-6.032, -7.598, 15.874], [-5.909, -3.327, 15.611], [-4.461, -12.537, 16.465], [-7.457, -12.439, 16.519], [-2.986, -6.011, 16.365], [-8.978, -9.728, 16.747], [-2.954, -3.112, 17.847], [-5.942, -10.297, 18.13], [-7.499, -7.465, 18.546], [-4.507, -7.468, 18.555], [-6.019, -4.779, 18.505], [-9.069, -12.542, 19.012], [-8.928, -9.546, 20.314], [-2.959, -5.756, 20.478], [-4.44, -2.972, 20.532], [-7.545, -2.999, 20.551], [-5.998, -11.931, 20.986], [-5.983, -7.909, 21.33]]}}, {"contact_face": "(310)", "contact_strains_percent": [5.6, -0.6], "area_angstrom2": 70.6, "formula": "Au10Ga64O96Pb24", "electron_barrier_eV": 0.2, "hole_barrier_eV": 3.98, "interface_energy_J_per_m2": 1.04, "k_mesh": [4, 2, 1], "largest_force_eV_per_angstrom": 0.08, "relaxation_settled": true, "thickest_mixed_layer_angstrom": 0.0, "contact_atoms": 34, "contact_atoms_over_3.6_angstrom_from_the_semiconductors": 26, "structure_from_the_learned_potential": {"lattice_angstrom": [[-6.077, 0.0, 0.0], [-3.038, -11.616, 0.0], [1.207, 0.429, 39.063]], "species": ["Pb", "Pb", "Au", "Au", "Pb", "Pb", "Pb", "Au", "Pb", "Pb", "Pb", "O", "O", "O", "O", "O", "O", "O", "O", "Ga", "Ga", "Ga", "Ga", "Ga", "Ga", "Ga", "Ga", "O", "O", "O", "O", "O", "O", "O", "O", "Ga", "Ga", "Ga", "Ga", "Ga", "Ga", "Ga", "Ga", "O", "O", "O", "O", "O", "O", "O", "O", "O", "O", "O", "O", "O", "O", "O", "O", "Ga", "Ga", "Ga", "Ga", "Ga", "Ga", "Ga", "Ga", "O", "O", "O", "O", "O", "O", "O", "O", "Ga", "Ga", "Ga", "Ga", "Ga", "Ga", "Ga", "Ga", "O", "O", "O", "O", "O", "O", "O", "O", "O", "O", "O", "O", "O", "O", "O", "O", "Ga", "Ga", "Ga", "Ga", "Ga", "Ga", "Ga", "Ga", "O", "O", "O", "O", "O", "O", "O", "O", "Ga", "Ga", "Ga", "Ga", "Ga", "Ga", "Ga", "Ga", "O", "O", "O", "O", "O", "O", "O", "O", "O", "O", "O", "O", "O", "O", "O", "O", "Ga", "Ga", "Ga", "Ga", "Ga", "Ga", "Ga", "Ga", "O", "O", "O", "O", "O", "O", "O", "O", "Ga", "Ga", "Ga", "Ga", "Ga", "Ga", "Ga", "Ga", "O", "O", "O", "O", "O", "O", "O", "O", "Pb", "Pb", "Pb", "Au", "Pb", "Pb", "Pb", "Au", "Au", "Pb", "Pb", "Pb", "Pb", "Au", "Au", "Pb", "Pb", "Pb", "Pb", "Au", "Au", "Pb", "Pb"], "cartesian_positions_angstrom": [[-4.776, -10.044, -16.702], [-1.429, -2.21, -16.414], [-5.89, -4.858, -16.277], [-2.899, -5.085, -16.334], [-7.323, -7.476, -15.498], [-7.626, -11.596, -15.607], [-4.412, -3.033, -14.43], [-3.188, -9.336, -14.356], [-4.294, -6.622, -13.954], [-4.59, -11.821, -13.829], [-7.522, -4.548, -13.712], [-4.565, -9.944, -11.036], [-7.59, -9.938, -11.031], [-4.557, -4.127, -11.03], [-1.518, -4.13, -10.996], [-4.561, -7.402, -11.043], [-7.595, -7.408, -11.018], [-1.514, -1.596, -11.013], [-4.553, -1.599, -11.005], [-3.033, -8.691, -10.758], [-6.062, -2.854, -10.703], [-6.086, -8.683, -10.733], [-3.049, -2.856, -10.704], [-7.592, -11.566, -10.094], [-4.557, -5.765, -10.093], [-4.555, -11.565, -10.072], [-1.519, -5.788, -10.069], [-3.031, -11.561, -9.049], [-6.07, -5.754, -9.047], [-3.044, -5.751, -9.047], [-6.078, -11.56, -9.048], [-3.041, -8.702, -8.868], [-6.075, -8.701, -8.855], [-6.074, -2.896, -8.834], [-3.038, -2.896, -8.834], [-7.6, -8.673, -7.818], [-4.554, -8.67, -7.813], [-1.518, -2.862, -7.791], [-4.556, -2.861, -7.788], [0.002, -0.038, -7.057], [-6.075, -5.854, -7.056], [-3.04, -5.852, -7.056], [-3.038, -0.038, -7.057], [-7.597, -7.05, -7.002], [-4.556, -7.051, -6.99], [-1.517, -1.236, -6.989], [-4.556, -1.237, -6.984], [-7.596, -10.27, -6.895], [-4.556, -10.27, -6.896], [-1.518, -4.468, -6.89], [-4.556, -4.467, -6.888], [-3.038, -11.459, -5.064], [-6.075, -11.459, -5.066], [-6.077, -5.654, -5.066], [-3.037, -5.653, -5.066], [-3.038, -8.846, -4.931], [-6.076, -8.846, -4.931], [-6.076, -3.038, -4.931], [-3.038, -3.038, -4.931], [-7.596, -10.055, -4.864], [-4.557, -10.055, -4.864], [-4.557, -4.247, -4.864], [-1.519, -4.247, -4.864], [-6.076, -1.428, -4.054], [-3.038, -1.428, -4.054], [-6.076, -7.236, -4.054], [-3.038, -7.236, -4.054], [-4.557, -1.385, -3.02], [-1.519, -1.385, -3.02], [-4.557, -7.193, -3.02], [-7.596, -7.193, -3.02], [-7.596, -10.19, -2.931], [-4.557, -10.19, -2.931], [-4.557, -4.382, -2.931], [-1.519, -4.382, -2.931], [-6.076, -10.147, -1.897], [-3.038, -10.147, -1.897], [-3.038, -4.339, -1.897], [-6.076, -4.339, -1.897], [-4.557, -1.52, -1.087], [-1.519, -1.52, -1.087], [-4.557, -7.328, -1.087], [-7.596, -7.328, -1.087], [-3.038, -2.729, -1.02], [-6.076, -2.729, -1.02], [-3.038, -8.537, -1.02], [-6.076, -8.537, -1.02], [-3.038, -0.118, -0.913], [-6.076, -0.118, -0.913], [-3.038, -5.926, -0.913], [-6.076, -5.926, -0.913], [-4.557, -1.303, 0.913], [-1.519, -1.303, 0.913], [-4.557, -7.111, 0.913], [-7.596, -7.111, 0.913], [-7.596, -10.308, 1.02], [-4.557, -10.308, 1.02], [-4.557, -4.5, 1.02], [-1.519, -4.5, 1.02], [-6.076, -11.517, 1.087], [-3.038, -11.517, 1.087], [-3.038, -5.709, 1.087], [-6.076, -5.709, 1.087], [-4.557, -2.89, 1.897], [-1.519, -2.89, 1.897], [-4.557, -8.698, 1.897], [-7.596, -8.698, 1.897], [-3.038, -2.847, 2.931], [-6.076, -2.847, 2.931], [-3.038, -8.655, 2.931], [-6.076, -8.655, 2.931], [-3.038, -0.036, 3.02], [-6.076, -0.036, 3.02], [-3.038, -5.844, 3.02], [-6.076, -5.844, 3.02], [-4.557, -11.61, 4.054], [-7.596, -11.61, 4.054], [-1.519, -5.802, 4.054], [-4.557, -5.802, 4.054], [-3.038, -2.982, 4.864], [-6.076, -2.982, 4.864], [-3.038, -8.79, 4.864], [-6.076, -8.79, 4.864], [-1.519, -4.192, 4.931], [-4.557, -4.192, 4.931], [-7.596, -10.0, 4.931], [-4.557, -10.0, 4.931], [-1.518, -1.578, 5.066], [-4.558, -1.577, 5.065], [-7.595, -7.386, 5.067], [-4.557, -7.386, 5.065], [-3.038, -2.763, 6.889], [-6.076, -2.762, 6.891], [-6.075, -8.574, 6.897], [-3.039, -8.576, 6.896], [-3.038, -5.993, 6.988], [-6.077, -5.994, 6.995], [-3.039, -0.179, 6.992], [-6.079, -0.181, 7.004], [-7.598, -7.191, 7.059], [-1.522, -1.377, 7.055], [-4.558, -1.376, 7.054], [-4.557, -7.19, 7.058], [-3.037, -4.368, 7.792], [-6.074, -4.365, 7.796], [-6.071, -10.174, 7.812], [-3.04, -10.172, 7.816], [-1.519, -4.337, 8.837], [-4.555, -4.336, 8.839], [-7.592, -10.148, 8.852], [-4.557, -10.149, 8.865], [-7.598, -7.288, 9.051], [-1.527, -1.479, 9.048], [-4.553, -1.479, 9.046], [-4.552, -7.288, 9.051], [-6.075, -7.279, 10.076], [-6.078, -1.44, 10.069], [-3.04, -1.464, 10.093], [-3.037, -7.276, 10.099], [-1.532, -4.37, 10.708], [-4.546, -4.371, 10.71], [-7.603, -10.156, 10.73], [-4.548, -10.154, 10.753], [-6.075, -5.636, 11.022], [-3.034, -5.629, 11.009], [-3.033, -11.437, 11.021], [-6.08, -3.098, 10.995], [-6.078, -11.447, 11.047], [-3.043, -3.1, 11.032], [-3.035, -8.907, 11.031], [-6.081, -8.906, 11.025], [-6.256, -2.523, 13.717], [-6.492, -6.815, 13.832], [-3.09, -0.464, 13.91], [-5.121, -9.349, 14.334], [-3.168, -4.02, 14.46], [-9.553, -7.104, 15.605], [-6.139, 0.458, 15.454], [-7.762, -1.943, 16.306], [-4.689, -2.168, 16.288], [-6.281, -4.846, 16.424], [-6.658, -8.626, 16.695], [-3.319, -0.002, 17.862], [-3.205, -4.14, 18.027], [-4.815, -6.963, 18.344], [-7.982, -6.795, 18.591], [-9.472, -9.665, 18.554], [-6.254, -1.774, 18.92], [-6.234, -4.858, 20.137], [-6.43, -8.6, 20.516], [-4.825, 0.287, 20.71], [-1.929, 0.17, 20.496], [-3.209, -2.504, 21.005], [-3.335, -6.62, 21.191]]}, "structure_relaxed_in_r2scan": {"lattice_angstrom": [[-6.077, 0.0, 0.0], [-3.038, -11.616, 0.0], [1.192, 0.43, 39.062]], "species": ["Pb", "Pb", "Au", "Au", "Pb", "Pb", "Pb", "Au", "Pb", "Pb", "Pb", "O", "O", "O", "O", "O", "O", "O", "O", "Ga", "Ga", "Ga", "Ga", "Ga", "Ga", "Ga", "Ga", "O", "O", "O", "O", "O", "O", "O", "O", "Ga", "Ga", "Ga", "Ga", "Ga", "Ga", "Ga", "Ga", "O", "O", "O", "O", "O", "O", "O", "O", "O", "O", "O", "O", "O", "O", "O", "O", "Ga", "Ga", "Ga", "Ga", "Ga", "Ga", "Ga", "Ga", "O", "O", "O", "O", "O", "O", "O", "O", "Ga", "Ga", "Ga", "Ga", "Ga", "Ga", "Ga", "Ga", "O", "O", "O", "O", "O", "O", "O", "O", "O", "O", "O", "O", "O", "O", "O", "O", "Ga", "Ga", "Ga", "Ga", "Ga", "Ga", "Ga", "Ga", "O", "O", "O", "O", "O", "O", "O", "O", "Ga", "Ga", "Ga", "Ga", "Ga", "Ga", "Ga", "Ga", "O", "O", "O", "O", "O", "O", "O", "O", "O", "O", "O", "O", "O", "O", "O", "O", "Ga", "Ga", "Ga", "Ga", "Ga", "Ga", "Ga", "Ga", "O", "O", "O", "O", "O", "O", "O", "O", "Ga", "Ga", "Ga", "Ga", "Ga", "Ga", "Ga", "Ga", "O", "O", "O", "O", "O", "O", "O", "O", "Pb", "Pb", "Pb", "Au", "Pb", "Pb", "Pb", "Au", "Au", "Pb", "Pb", "Pb", "Pb", "Au", "Au", "Pb", "Pb", "Pb", "Pb", "Au", "Au", "Pb", "Pb"], "cartesian_positions_angstrom": [[-4.704, -10.11, -16.709], [-1.308, -2.141, -16.315], [-5.884, -4.826, -16.385], [-2.945, -5.03, -16.35], [-7.356, -7.415, -15.618], [-7.598, -11.668, -15.689], [-4.419, -3.079, -14.425], [-3.198, -9.233, -14.333], [-4.29, -6.552, -13.995], [-4.585, -11.725, -13.866], [-7.458, -4.68, -13.808], [-4.57, -9.936, -10.98], [-7.587, -9.937, -10.989], [-4.561, -4.127, -10.968], [-1.523, -4.126, -10.935], [-4.564, -7.404, -10.994], [-7.592, -7.412, -10.971], [-1.52, -1.605, -10.955], [-4.558, -1.605, -10.956], [-3.034, -8.688, -10.775], [-6.071, -2.862, -10.701], [-6.083, -8.68, -10.724], [-3.047, -2.863, -10.702], [-7.596, -11.568, -10.087], [-4.56, -5.77, -10.075], [-4.559, -11.569, -10.067], [-1.522, -5.785, -10.059], [-3.036, -11.559, -9.02], [-6.075, -5.76, -9.011], [-3.045, -5.759, -9.012], [-6.081, -11.559, -9.016], [-3.04, -8.698, -8.856], [-6.076, -8.696, -8.829], [-6.075, -2.89, -8.809], [-3.042, -2.89, -8.81], [-7.604, -8.67, -7.819], [-4.55, -8.668, -7.816], [-1.52, -2.86, -7.792], [-4.558, -2.858, -7.785], [0.0, -0.04, -7.059], [-6.076, -5.86, -7.054], [-3.04, -5.856, -7.054], [-3.039, -0.039, -7.059], [-7.599, -7.057, -6.962], [-4.556, -7.059, -6.954], [-1.519, -1.24, -6.955], [-4.558, -1.24, -6.947], [-7.598, -10.267, -6.872], [-4.555, -10.268, -6.872], [-1.519, -4.467, -6.865], [-4.558, -4.467, -6.862], [-3.039, -11.452, -5.04], [-6.077, -11.452, -5.041], [-6.078, -5.647, -5.04], [-3.038, -5.646, -5.039], [-3.038, -8.846, -4.931], [-6.076, -8.846, -4.931], [-6.076, -3.038, -4.931], [-3.038, -3.038, -4.931], [-7.596, -10.055, -4.864], [-4.557, -10.055, -4.864], [-4.557, -4.247, -4.864], [-1.519, -4.247, -4.864], [-6.076, -1.428, -4.054], [-3.038, -1.428, -4.054], [-6.076, -7.236, -4.054], [-3.038, -7.236, -4.054], [-4.557, -1.385, -3.02], [-1.519, -1.385, -3.02], [-4.557, -7.193, -3.02], [-7.596, -7.193, -3.02], [-7.596, -10.19, -2.931], [-4.557, -10.19, -2.931], [-4.557, -4.382, -2.931], [-1.519, -4.382, -2.931], [-6.076, -10.147, -1.897], [-3.038, -10.147, -1.897], [-3.038, -4.339, -1.897], [-6.076, -4.339, -1.897], [-4.557, -1.52, -1.087], [-1.519, -1.52, -1.087], [-4.557, -7.328, -1.087], [-7.596, -7.328, -1.087], [-3.038, -2.729, -1.02], [-6.076, -2.729, -1.02], [-3.038, -8.537, -1.02], [-6.076, -8.537, -1.02], [-3.038, -0.118, -0.913], [-6.076, -0.118, -0.913], [-3.038, -5.926, -0.913], [-6.076, -5.926, -0.913], [-4.557, -1.303, 0.913], [-1.519, -1.303, 0.913], [-4.557, -7.111, 0.913], [-7.596, -7.111, 0.913], [-7.596, -10.308, 1.02], [-4.557, -10.308, 1.02], [-4.557, -4.5, 1.02], [-1.519, -4.5, 1.02], [-6.076, -11.517, 1.087], [-3.038, -11.517, 1.087], [-3.038, -5.709, 1.087], [-6.076, -5.709, 1.087], [-4.557, -2.89, 1.897], [-1.519, -2.89, 1.897], [-4.557, -8.698, 1.897], [-7.596, -8.698, 1.897], [-3.038, -2.847, 2.931], [-6.076, -2.847, 2.931], [-3.038, -8.655, 2.931], [-6.076, -8.655, 2.931], [-3.038, -0.036, 3.02], [-6.076, -0.036, 3.02], [-3.038, -5.844, 3.02], [-6.076, -5.844, 3.02], [-4.557, -11.61, 4.054], [-7.596, -11.61, 4.054], [-1.519, -5.802, 4.054], [-4.557, -5.802, 4.054], [-3.038, -2.982, 4.864], [-6.076, -2.982, 4.864], [-3.038, -8.79, 4.864], [-6.076, -8.79, 4.864], [-1.519, -4.192, 4.931], [-4.557, -4.192, 4.931], [-7.596, -10.0, 4.931], [-4.557, -10.0, 4.931], [-1.519, -1.583, 5.04], [-4.557, -1.582, 5.041], [-7.595, -7.393, 5.041], [-4.558, -7.393, 5.04], [-3.038, -2.762, 6.863], [-6.076, -2.762, 6.864], [-6.074, -8.576, 6.873], [-3.041, -8.577, 6.872], [-3.038, -5.988, 6.948], [-6.076, -5.988, 6.955], [-3.036, -0.171, 6.958], [-6.08, -0.172, 6.962], [-7.596, -7.189, 7.06], [-1.52, -1.373, 7.056], [-4.557, -1.369, 7.056], [-4.556, -7.189, 7.06], [-3.038, -4.37, 7.788], [-6.075, -4.368, 7.792], [-6.069, -10.176, 7.819], [-3.048, -10.175, 7.82], [-1.52, -4.336, 8.811], [-4.555, -4.336, 8.813], [-7.596, -10.15, 8.83], [-4.559, -10.148, 8.859], [-7.6, -7.282, 9.016], [-1.523, -1.472, 9.016], [-4.556, -1.47, 9.014], [-4.554, -7.282, 9.02], [-6.078, -7.274, 10.069], [-6.077, -1.444, 10.066], [-3.04, -1.459, 10.076], [-3.038, -7.274, 10.087], [-1.526, -4.363, 10.702], [-4.549, -4.364, 10.707], [-7.604, -10.162, 10.724], [-4.554, -10.152, 10.781], [-6.075, -5.621, 10.959], [-3.036, -5.62, 10.956], [-3.034, -11.43, 10.975], [-6.076, -3.1, 10.952], [-6.085, -11.443, 11.0], [-3.038, -3.1, 10.972], [-3.03, -8.905, 10.989], [-6.09, -8.911, 10.97], [-6.273, -2.399, 13.821], [-6.495, -6.978, 13.837], [-3.033, -0.526, 13.996], [-5.035, -9.411, 14.236], [-3.174, -3.956, 14.454], [-9.454, -7.031, 15.656], [-6.248, 0.399, 15.636], [-7.78, -2.052, 16.436], [-4.68, -2.141, 16.337], [-6.353, -4.904, 16.295], [-6.528, -8.572, 16.678], [-3.267, 0.059, 17.845], [-3.278, -4.213, 18.0], [-4.857, -6.926, 18.486], [-7.978, -6.825, 18.586], [-9.51, -9.592, 18.483], [-6.196, -1.809, 18.944], [-6.341, -4.814, 20.14], [-6.451, -8.624, 20.531], [-4.872, 0.29, 20.594], [-1.937, 0.172, 20.456], [-3.188, -2.526, 20.911], [-3.302, -6.667, 21.216]]}}], "notes_on_the_results": {"notes": ["at electron barriers under 0.31 eV the Fermi level is inside r²SCAN's own conduction band, whose electrons may hold the barrier up", "the valence edge is the highest level on the k-mesh, without spin–orbit coupling, so the gap and the hole barrier may be a little over this method's converged values"]}, "run_times": ["structure search with the learned potential PET-MAD, 5 runs (194 to 197 atoms): 526 to 1,177 s each on 16 vCPUs (AMD EPYC, Intel Xeon).", "r²SCAN relaxation, 2 runs (194 to 195 atoms): 341 to 350 s each on 16 vCPUs (Intel Xeon).", "r²SCAN single point (195 atoms): 1,555 s on 16 vCPUs (Intel Xeon).", "r²SCAN single point (194 atoms): 397 s on 16 vCPUs (Intel Xeon).", "structure search with the learned potential PET-MAD, 2 runs (196 to 198 atoms): 1,436 to 1,450 s each on 16 vCPUs (AMD EPYC).", "r²SCAN relaxation of a contact's cell, 2 runs (196 to 198 atoms): 655 to 826 s each on 16 vCPUs (Intel Xeon).", "r²SCAN single point of a contact's cell, 2 runs (196 to 198 atoms): 83 to 411 s each on 32 vCPUs (Intel Xeon).", "r²SCAN single point of the bulk semiconductor in the DFT code (10 atoms): 6 s on 16 vCPUs (AMD EPYC).", "r²SCAN single points of the bulk references in the DFT code, 6 runs (1 to 10 atoms): 4 to 14 s each on 8 vCPUs (AMD EPYC, Intel Xeon)."]}